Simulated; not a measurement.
{"formula": "Ho8Rh5C12", "space_group": "C2/m", "property": "electric field gradients and quadrupole couplings", "method": {"name": "r²SCAN", "program": "our DFT code", "known_error": "In our tests on 74 crystals, 83 quadrupole couplings of various elements lay typically 10% from the measured ones, and within 25% four times in five, though small ones can be far off."}, "notes": ["The gradients are for atoms at rest. Vzz is the tensor's principal value of largest size. A site's number counts its element's sites in the structure's order.", "In our tests on five metals of lanthanides with 4f in the core, each relaxed in both codes, our DFT code's and VASP's gradients at atoms other than the lanthanide and Pt differed by up to a quarter, and small ones and their asymmetries by more.", "The remaining notes are on the crystal's structure and ground state.", "Ho is calculated as trivalent, with its 4f electrons held in the core, so their moment and levels are left out. Its PAW file is pslibrary's, regenerated with an added f projector that was set by agreement with VASP."], "caution": "Some of these results are doubtful; see the notes after them.", "structure": {"cell": {"a": 27.748, "b": 3.513, "c": 7.335, "beta": 93.94}, "sites": [["Ho", "4i", 0.2936, 0, 0.8829], ["Ho", "4i", 0.3003, 0, 0.3916], ["Ho", "4i", 0.412, 0, 0.1729], ["Ho", "4i", 0.4531, 0, 0.707], ["Rh", "2a", 0, 0, 0], ["Rh", "4i", 0.1096, 0, 0.4896], ["Rh", "4i", 0.1163, 0, 0.1254], ["C", "4i", 0.0229, 0, 0.7543], ["C", "4i", 0.048, 0, 0.6127], ["C", "4i", 0.1589, 0, 0.8761], ["C", "4i", 0.1682, 0, 0.3452], ["C", "4i", 0.2073, 0, 0.869], ["C", "4i", 0.2163, 0, 0.3663]], "relaxed_in": "r²SCAN", "starting_structure": "a calculated one from the Materials Project"}, "values": {"sites": {"Ho1": {"Vzz_1e21_V_per_m2": null}, "Ho2": {"Vzz_1e21_V_per_m2": null}, "Ho3": {"Vzz_1e21_V_per_m2": null}, "Ho4": {"Vzz_1e21_V_per_m2": null}, "Rh1": {"Vzz_1e21_V_per_m2": -13.4, "asymmetry": 0.3}, "Rh2": {"Vzz_1e21_V_per_m2": -22.4, "asymmetry": 0.28}, "Rh3": {"Vzz_1e21_V_per_m2": 11.5, "asymmetry": 0.36}, "C1": {"Vzz_1e21_V_per_m2": -3.65, "asymmetry": 0.01, "Vzz_axis": "towards a neighbouring C"}, "C2": {"Vzz_1e21_V_per_m2": -4.09, "asymmetry": 0.16, "Vzz_axis": "towards a neighbouring C"}, "C3": {"Vzz_1e21_V_per_m2": -4.3, "asymmetry": 0.01, "Vzz_axis": "along a (towards a neighbouring C)"}, "C4": {"Vzz_1e21_V_per_m2": -4.36, "asymmetry": 0.56, "Vzz_axis": "along a (towards a neighbouring C)"}, "C5": {"Vzz_1e21_V_per_m2": -3.47, "asymmetry": 0.7, "Vzz_axis": "along a (towards a neighbouring C)"}, "C6": {"Vzz_1e21_V_per_m2": -3.44, "asymmetry": 0.41, "Vzz_axis": "along a (towards a neighbouring C)"}}}, "ground_state": {"method": "r²SCAN", "program": "our DFT code", "energy_above_hull_meV_per_atom": 11, "magnetic_order_without_4f_moments": "none"}, "notes_on_the_results": {"notes": ["In 10²¹ V/m², Vzz comes out as −5.77 (asymmetry 0.44) at Ho1, −12.7 (asymmetry 0.02) at Ho2, +8.68 (asymmetry 0.25) at Ho3 and +18.6 (asymmetry 0.17) at Ho4. That isn't given as a value, since the 4f electrons are frozen as a round shell, which leaves out their own gradient.", "By Löwdin's projections, C2's p orbital along the axis of Vzz holds 1.21 electrons, and the two across it 1.01 each on average; C3's p orbital along the axis of Vzz holds 1.19 electrons, and the two across it 1.01 each on average; C4's p orbital along the axis of Vzz holds 1.19 electrons, and the two across it 1.00 each on average. These counts move charge from anions to cations, so they compare only between sites with like neighbours, and to about 0.03 electron. In our tests an imbalance of under 0.2 electron followed the gradient poorly.", "At Rh1, Rh2 and Rh3, a coarser mesh of k-points may change the gradient by up to a quarter, or by 0.04 × 10²¹ V/m² where it is small."]}, "run_times": {"this_property": ["Our DFT code, r²SCAN single point with electric field gradients, 2 runs (25 atoms): 21 s (144 k-points) and 33 s (320 k-points) on 16 vCPUs (AMD EPYC).", "Our DFT code, r²SCAN single point (25 atoms, 315 k-points): 48 s on 16 vCPUs (AMD EPYC).", "Together these used 27 vCPU-minutes."]}}